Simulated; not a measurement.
{"formula": "CsBaNpBr6", "space_group": "P-31c", "property": "Bader charges", "method": {"name": "r²SCAN+U (U = 1 eV on Np), with Bader's analysis of the density", "program": "our DFT code", "known_error": "In our tests on over 100 crystals, our DFT code's and VASP's mean charges of an element differed by 0.01 e in the median, and by about 0.3 e at most, in perchlorates, where our DFT code's match a calculation with all the electrons."}, "notes": ["A Bader charge is not an oxidation state: in a salt it's usually smaller, and in an alloy it also counts how the atoms share the space.", "Our own script averages the atoms' charges, and gives any maximum of the density on a bond between two like atoms of a non-metal or metalloid to those atoms.", "The values leave out spin–orbit coupling.", "The remaining notes are on the crystal's structure and ground state.", "The ground state's moments on neptunium are the spins alone, without the orbital moments that spin–orbit coupling brings. The real moments on neptunium, and their order, may be quite different, or they may vanish.", "With spin–orbit coupling a gap in r²SCAN+U is usually too narrow, so it needn't be nearer the real one than the gap without.", "r²SCAN+U can choose the wrong magnetic order, or give one to a crystal that really has none."], "caution": "The crystal's structure or ground state is in some doubt; see the notes after the results.", "structure": {"cell": {"a": 8.182, "c": 14.662}, "sites": [["Cs", "2b", 0, 0, 0], ["Ba", "2c", "1/3", "2/3", 0.25], ["Np", "2d", "2/3", "1/3", 0.25], ["Br", "12i", 0.0278, 0.3851, 0.6374]], "relaxed_in": "r²SCAN+U (U = 1 eV on Np)", "starting_structure": "a calculated one from the Alexandria database"}, "values": {"mean_charges_e": {"Cs": 0.88, "Ba": 1.58, "Np": 2.01, "Br": -0.75}, "mean_basin_volumes_Å3": {"Cs": 41.5, "Ba": 29.2, "Np": 22.5, "Br": 45.5}}, "ground_state": {"method": "r²SCAN+U", "program": "our DFT code", "energy_above_hull_meV_per_atom": 57, "magnetic_order": "ferromagnetic", "kind_of_order_is_decided_in_this_method": false}, "notes_on_the_results": {"notes": ["The basins leave out 14% of the cell, where the density is under 0.001 electrons per bohr³.", "The remaining notes are on the crystal's structure and ground state.", "The magnetic order is undecided, since the lowest states are too close to rank with confidence. The spins lie 8.2 Å or more apart and hardly couple, so they would be paramagnetic at all but the lowest temperatures."]}, "run_times": {"this_property": ["Our DFT code, r²SCAN+U single point with Bader charges (18 atoms, 75 k-points, spin-polarised): 39 s on 16 vCPUs (Intel Xeon)."]}}